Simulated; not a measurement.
{"formula": "Mg3Co3(AsO4)4", "space_group": "P2_1/c", "property": "effective masses", "method": {"name": "r²SCAN+U without spin–orbit coupling or phonons, as the bare bands' conductivity masses, averaged over each edge's carriers at 300 K", "program": "The DFT code and BoltzTraP2 26.3.1"}, "notes": ["A carrier's mass is the harmonic mean over directions.", "The distance to the next band is the least at one k-point, among the states within 0.1 eV of the edge.", "The moments are held in their order, which a real crystal may have lost at 300 K. Another order, even of nearly the same energy, can halve or double a heavy mass.", "Values are capped at 50 mₑ. A heavier mass is only rough, and the interpolation's noise can make it far too light.", "These masses can depend strongly on the U, and with the same U two codes differed by a quarter in one of our tests. Real carriers in such a crystal may hop as small polarons, which are left out.", "The remaining notes are on the crystal's structure and ground state.", "In our tests on oxides, the gap in r²SCAN with a U missed measured ones by 0.5 eV on average, and was about as often too wide as too narrow.", "r²SCAN+U can choose the wrong magnetic order, or give one to a crystal that really has none."], "caution": "Some of these results are doubtful; see the notes after them.", "values": {"electron_mass_mₑ": 2.3, "electron_masses_by_direction_mₑ": {"along b": 2.0, "at 2° from the normal to the bc plane": 2.2, "at 2° from c": 3.1}, "electron_density_of_states_mass_mₑ": 1.3, "effective_density_of_conduction_states_at_300_K_per_cm3": 3.9e+19, "distance_to_the_next_conduction_band_of_its_spin_eV": 0.0, "hole_mass_mₑ": 46, "hole_masses_by_direction_mₑ": {"along b": 29, "at 4° from the normal to the ab plane": 42, "at 4° from a": "over 50"}, "hole_density_of_states_mass_mₑ": 15, "effective_density_of_valence_states_at_300_K_per_cm3": 1.5e+21, "distance_to_the_next_valence_band_of_its_spin_eV": 0.0}, "structure": {"cell": {"a": 8.397, "b": 5.074, "c": 15.932, "beta": 111.61}, "sites": [["Mg", "2a", 0, 0, 0], ["Mg", "4e", 0.3244, 0.0489, 0.2912], ["Co", "2d", 0.5, 0, 0.5], ["Co", "4e", 0.195, 0.5008, 0.3706], ["As", "4e", 0.038, 0.0128, 0.646], ["As", "4e", 0.4127, 0.5041, 0.6025], ["O", "4e", 0.0198, 0.6827, 0.6273], ["O", "4e", 0.0935, 0.1776, 0.5722], ["O", "4e", 0.1573, 0.6041, 0.8499], ["O", "4e", 0.1873, 0.0991, 0.7488], ["O", "4e", 0.2448, 0.5741, 0.5088], ["O", "4e", 0.3977, 0.5985, 0.6985], ["O", "4e", 0.4259, 0.205, 0.9081], ["O", "4e", 0.5021, 0.6986, 0.8931]], "relaxed_in": "r²SCAN+U (U = 2.3 eV on Co)", "starting_structure": "a calculated one from the Materials Project"}, "ground_state": {"method": "r²SCAN+U", "program": "dft", "energy_above_hull_meV_per_atom": 38, "magnetic_order": "antiferromagnetic"}, "notes_on_the_results": {"notes": ["Holes: 29.0 mₑ along b, 42.1 at 4° from the normal to the ab plane and 140 at 4° from a, with a harmonic mean of 46.0. Their density-of-states mass, with all bands and valleys, is 15.3 mₑ. At the edge's own wavevector, the next band of its spin lies 0.03 eV lower. Among the states within 0.1 eV of the edge, that vertical distance falls to zero.", "The magnetic cell is twice as large as the crystal's primitive cell. That folds the bands, so the next band can be the same one, brought from another wavevector.", "The remaining notes are on the crystal's structure and ground state.", "The electrons with a U may settle in several states, and the search for others didn't end, so a lower one may have been missed."], "on_the_method": {"known_error": "We have no test on magnets or on bands as narrow as its holes', whose masses depend strongly on the functional and the U, and whose real carriers often hop as small polarons."}}, "run_times": {"this_property": ["r²SCAN+U single point with band energies, 10 runs (104 atoms, 36 k-points, spin-polarised): from 3.5 min (bands at 1 k-point) to 30 min (bands at 108 k-points) on 16 vCPUs, summing to 2.3 h.", "BoltzTraP2, band interpolation and Boltzmann transport (104 atoms, 32 bands, 134 irreducible k-points): 4 s on 4 vCPUs (AMD EPYC).", "Together these used 37 vCPU-hours."]}}